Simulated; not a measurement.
{"formula": "Ti6IrBi2", "space_group": "P-62m", "property": "magnetic ordering temperature, exchange couplings and magnons", "method": {"name": "r²SCAN linear response, with a classical Monte Carlo", "program": "The DFT code and UppASD 6.0.2"}, "notes": ["The spins are turned slightly, with all the electrons free to relax, and the energy is mapped on E = −Σ J e·e over pairs of unit vectors, so a positive J favours parallel spins.", "The response is on a k-mesh of 245 points, with 192 empty bands and a smearing of 0.1 eV.", "The model leaves out anisotropy, which can hold a collinear order against a small gain.", "The Curie–Weiss temperature is much rougher than an ordering temperature, and can have the wrong sign where couplings compete.", "A coupling's neighbours are the number of such pairs that an atom of its first site has, on average.", "An element's sites are numbered as they come in the structure.", "The values leave out spin–orbit coupling."], "caution": "Some of these results are doubtful; see the notes after them.", "structure": {"cell": {"a": 7.479, "c": 3.53}, "sites": [["Ti", "3f", 0.3856, 0, 0], ["Ti", "3g", 0.7569, 0, 0.5], ["Ir", "1a", 0, 0, 0], ["Bi", "2d", "1/3", "2/3", 0.5]], "relaxed_in": "r²SCAN", "starting_structure": "a calculated one from the Open Quantum Materials Database"}, "values": {"neel_temperature_K": null, "mean_field_temperature_K": null, "curie_weiss_temperature_K": -387, "model_keeps_the_order": false, "magnon_bandwidth_meV": null, "mean_spins_with_what_they_induce_μB": {"Ti1": 0.69}, "chief_couplings": [{"pair": "Ti1–Ti1", "distance_Å": 3.53, "neighbours": 2, "spins": "opposed", "J_meV": -25.4}, {"pair": "Ti1–Ti1", "distance_Å": 4.02, "neighbours": 2.67, "spins": "opposed", "J_meV": -11.4}, {"pair": "Ti1–Ti1", "distance_Å": 4.02, "neighbours": 1.33, "spins": "parallel", "J_meV": -7.8}, {"pair": "Ti1–Ti1", "distance_Å": 4.99, "neighbours": 0.667, "spins": "parallel", "J_meV": 6.9}, {"pair": "Ti1–Ti1", "distance_Å": 4.99, "neighbours": 1.33, "spins": "opposed", "J_meV": 0.3}, {"pair": "Ti1–Ti1", "distance_Å": 5.35, "neighbours": 8, "spins": "33% opposed", "J_meV": {"from": -1.1, "to": -0.7}}, {"pair": "Ti1–Ti1", "distance_Å": 6.12, "neighbours": 2.67, "spins": "parallel", "J_meV": 1.8}, {"pair": "Ti1–Ti1", "distance_Å": 6.12, "neighbours": 1.33, "spins": "opposed", "J_meV": 1.0}, {"pair": "Ti1–Ti1", "distance_Å": 8.27, "neighbours": 12, "spins": "33% opposed", "J_meV": {"from": -0.9, "to": 0.3}}]}, "ground_state": {"method": "r²SCAN", "program": "dft", "energy_above_hull_meV_per_atom": 63, "magnetic_order": "antiferromagnetic"}, "notes_on_the_results": {"notes": ["With all its spins parallel, the crystal lies 23 meV per spin above this order in r²SCAN, which is far less than in the model. So its spins don't follow the model, and none of these values can be relied on.", "In this calculation it is a metal.", "All of one atom's couplings add up to: Ti1 +77.8 meV. In such a sum each counts as positive where it favours this order. The model fades them out between 7 and 14 Å, and each sum is of the faded ones, though the chief couplings are given whole. Pairs that the crystal's symmetry relates have different couplings in this order, which no Heisenberg model on a rigid lattice would give. One cause may be that the order strains the cell, so that the pairs' lengths differ from those listed by up to 0.03 Å. The couplings are therefore averaged for all but the magnons, and then add up to: Ti1 +63.0 meV. In the model, parallel spins lie 82 meV per spin above this order, with the structure held.", "Cooled in UppASD, the model ends in a spiral or canted state, 3.0 meV per spin below this order. That gain is 8.6% of the cooled state's energy. In that state the Ti1–Ti1 pairs at 4.02 Å that are parallel in this order have a mean cosine of −0.50, and the Ti1–Ti1 pairs at 4.02 Å that are opposed in this order have a mean cosine of −0.50.", "In a classical Monte Carlo (UppASD) the cooled state orders at 105 K, against 267 K in mean field. Since that state isn't the collinear order that was calculated, neither of its temperatures is given as a value. Couplings from small turns may not hold so far from the calculated order, so they suggest only that turning some spins would lower it. Moments this small change their size as they turn, which the model leaves out, so the temperatures may be wrong by a factor of two or more.", "The remaining notes are on the crystal's structure and ground state.", "Only some starts reach its moments, and DFT often gives such a metal moments that the real one lacks, so this one's may not be real.", "In its magnetic order, a distortion shifts atoms by up to 0.02 Å, which is averaged out in the structure that is given."]}, "run_times": {"this_property": ["r²SCAN single point (18 atoms, 48 k-points, spin-polarised, light settings): 38 s on 4 vCPUs (AMD EPYC).", "r²SCAN single point with exchange couplings (18 atoms, 245 k-points, spin-polarised): 60 min on 16 vCPUs (AMD EPYC).", "UppASD, classical Heisenberg Monte Carlo temperature scan with the model's ground state and spin waves (6 spins and 630 couplings per cell, supercells of some thousands of spins): 43 s on 16 vCPUs (AMD EPYC).", "Together these used 16 vCPU-hours."]}}